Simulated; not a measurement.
{"series": "Loss of NEtMe from Hf(NEtMe)3Z as a radical, in the gas", "what_changes": "the ligand Z, which stays", "about": "These values are gathered from the members' own records, and the series may have further members that aren't given here. A pair of members is compared in the methods that have both. The methods disagree on it if two put it in opposite orders, each by more than any stated margin, and it's otherwise too close to tell if one is within that margin. Signs are counted likewise. A percentage is null where the mean size is within the margin. Agreement between methods doesn't show that they're right.", "quantities": [{"quantity": "the reaction's enthalpy at 298 K, in kJ/mol", "methods_and_checks": ["Single points, in Gaussian bases, on PBE0-D3(BJ) structures, with shared vibrational and spin–orbit terms. CCSD(T) is in a triple-zeta basis, with MP2's correction to quadruple zeta. A member may never have been made. The check that follows covers only the members that are marked as within it. On 30 measured transition metals' bond enthalpies (nearly all to F, Cl or methyl, and none of them to Zr or Hf), ωB97M-V is off by a mean of 18 kJ/mol (4.8%), and passes the marks that were set beforehand."], "members": [{"member": "HfCp(NEtMe)3 (Z = Cp)", "ωB97M-V": 376.1, "PBE0-D3(BJ)": 356.4, "r²SCAN-D4": 347.4, "ωB97M(2)": 383.7}, {"member": "Hf(MeCp)(NEtMe)3 (Z = MeCp, methylcyclopentadienyl)", "ωB97M-V": 377.8, "PBE0-D3(BJ)": 357.8, "r²SCAN-D4": 348.1, "ωB97M(2)": 383.9}, {"member": "Hf(NEtMe)4 (Z = NEtMe, ethylmethylamido)", "ωB97M-V": 398.1, "PBE0-D3(BJ)": 376.6, "r²SCAN-D4": 363.4, "ωB97M(2)": 398.8}], "agreement": {"margin": 4.0, "all methods": {"on_each_member's_sign": {"agree": 3, "disagree": 0}, "on_each_pair's_order": {"agree": 2, "disagree": 0, "too_close_to_tell": 1}}, "PBE0-D3(BJ) against ωB97M-V": {"on_each_member's_sign": {"agree": 3, "disagree": 0}, "on_each_pair's_order": {"agree": 2, "disagree": 0, "too_close_to_tell": 1}, "mean_difference": -20.4, "mean_absolute_difference_as_percent_of_the_mean_size": 5.3, "mean_absolute_difference_in_changes_between_members_as_percent_of_their_mean_size": 8.2}, "r²SCAN-D4 against ωB97M-V": {"on_each_member's_sign": {"agree": 3, "disagree": 0}, "on_each_pair's_order": {"agree": 2, "disagree": 0, "too_close_to_tell": 1}, "mean_difference": -31.0, "mean_absolute_difference_as_percent_of_the_mean_size": 8.1, "mean_absolute_difference_in_changes_between_members_as_percent_of_their_mean_size": 27.3}, "ωB97M(2) against ωB97M-V": {"on_each_member's_sign": {"agree": 3, "disagree": 0}, "on_each_pair's_order": {"agree": 2, "disagree": 0, "too_close_to_tell": 1}, "mean_difference": 4.8, "mean_absolute_difference_as_percent_of_the_mean_size": 1.2, "mean_absolute_difference_in_changes_between_members_as_percent_of_their_mean_size": 31.4}}}, {"quantity": "the length of the bond that breaks, in Å", "methods_and_checks": ["Relaxed in PBE0-D3(BJ), in the DFT code. On 33 measured gas-phase bond lengths, PBE0-D3(BJ) is off by a mean of 0.009 Å (0.5%), and passes the marks that were set beforehand."], "members": [{"member": "HfCp(NEtMe)3 (Z = Cp)", "PBE0-D3(BJ)": 2.058}, {"member": "Hf(MeCp)(NEtMe)3 (Z = MeCp, methylcyclopentadienyl)", "PBE0-D3(BJ)": 2.055}, {"member": "Hf(NEtMe)4 (Z = NEtMe, ethylmethylamido)", "PBE0-D3(BJ)": 2.05}]}]}